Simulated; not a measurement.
{"step": "Rh(acac)(CO)2* + H* → Rh(CO)2* + Hacac*", "abbreviations": {"Hacac": "acetylacetone (enol), C5H8O2", "acac": "acetylacetonate, C5H7O2"}, "face": "Rh(211)", "about": "Part of a network of reactions for the thermal atomic layer deposition of Rh on itself. The slab was cut from the crystal at rev-vdW-DF2's lattice (a = 3.811 Å), and is 8.4 Å thick, with its lowest 50% of atoms held. It has (111) terraces three atoms wide, between (100) steps. In rev-vdW-DF2's tests of this slab with Cl, CO and an adatom, a finer k-mesh than the energies' moved an energy of adsorption by up to 0.02 eV (1.3%), a wider cell (where the site was the same) by 0.006 eV (0.4%), and more held layers by 0.03 eV (1.7%), where the percentages are of those energies' mean size. The clean slab has no moment in rev-vdW-DF2, but r²SCAN+rVV10 has a magnetic state that is 2 meV an atom lower, which isn't used.", "method": "Plane-wave PAW DFT in our DFT code. rev-vdW-DF2 made the structures and vibrations, from starts that learned potentials proposed, and r²SCAN+rVV10, optB88-vdW and RPBE are single points on those structures. optB88-vdW is close kin to rev-vdW-DF2, so their agreement shows little, and RPBE has no dispersion, so it binds large fragments too weakly. A star marks what is adsorbed. Each fragment is alone in its cell on a clean face, where a film that grows is crowded and rough. Energies are electronic, with no zero-point energy unless they say so. The slab is Rh120, with its lowest 60 atoms held, in a cell of 1.78 nm² by 25 Å, with a dipole correction. Its k-mesh is 2×2 shifted for structures and 2×2 shifted for energies, which are extrapolated from a Gaussian smearing of 0.2 eV. Each energy had a search for lower electronic states. rev-vdW-DF2's also tested for a magnet, and the other methods have spin only where it found one. Wavenumbers are with the slab held still, so by the reduced mass the stretch of a bond to one of its atoms is too low, by up to about half where that atom is much the lighter. Reactants and products are each at their lowest found, and apart, from runs that aren't among those timed here. For a metal complex that any cycle doses, a whole silane, H2, O2, O3 and N2O, that is only among the forms in which it lands from the gas. Atoms count as bonded within 1.22 times the sum of their covalent radii plus 0.1 Å, and hollows of different stacking aren't told apart.", "search": "The learned potential PET-MAD began 32 scans, and refined the lowest, which it also tried at 24 other places. Another learned potential climbed from 32 copies of the lowest tops. DFT tried 3 of the lowest paths, and a lower one may exist. Moves between sites and conformers are taken to be faster than the step. One calculator jumped between all these structures, which is the likely cause of any warning on its trajectory's energy.", "known_errors": ["Against 15 barriers of small molecules on Ru, Rh, Ir and NiAl, derived from measurements (three are those of functionals that match molecular beams, one of them RPBE), the mean absolute error was 0.41 eV (46% of the mean size) in rev-vdW-DF2, 0.50 (55%) in r²SCAN+rVV10, 0.35 (39%) in optB88-vdW and 0.16 (18%) in RPBE. On average rev-vdW-DF2 put the 7 from the gas 0.56 eV (77%) too low, the 5 splittings on the surface 0.29 eV (31%) too low and the 3 recombinations 0.28 eV (22%) too high. In rev-vdW-DF2, 29 differences between them of over 0.2 eV (0.87 on average) were 58% off, and 86% had the right sign. So rev-vdW-DF2 missed our pass mark (0.2 eV and 25%, with differences under 50% off and 85% right in sign). RPBE met it. Trends between faces are barely tested. No measured case had a halogen, a precursor or a large ligand, or was on Mo or a silicide.", "In all 26 whole reactions that were checked against tabulated enthalpies (of metal halides, carbonyls and RuO₄), all four methods put the way from the gaseous precursor to the film too far uphill, by a mean 1.6 to 1.9 eV a molecule (47% to 57% of the mean size). Their spread doesn't show this error, and how it's shared among the steps is unknown.", "A random 162 steps were searched again on PET-MAD alone, about three times as hard and from another seed. In rev-vdW-DF2 its top was over 0.1 eV lower (about 14% of a typical barrier) in 24, and that much higher in 11. Only 10 of the lower ones were converged saddles that lead to the products, and those were at most 0.5 eV lower.", "As a test of the program alone, VASP made r²SCAN+rVV10 single points on the same structures for 1099 steps of smaller fragments without spin. Its barriers differed from our DFT code's by a mean 0.004 eV (0.6% of their mean size), and by at most 0.03."], "outcome": "The top is a saddle that was converged on DFT's forces, with a negative curvature along its mode. DFT relaxations from its two sides gave the structures before and after it. Those could stop at 0.05 eV/Å, so either may be a shelf and no true minimum.", "top_above_the_reactants_eV": {"rev-vdW-DF2": 0.82, "r²SCAN+rVV10": 0.99, "optB88-vdW": 0.86, "RPBE": 0.72, "range": "0.27 eV, 32% of their mean size (0.17 eV without RPBE)"}, "reaction_energy_eV": {"rev-vdW-DF2": -0.04, "r²SCAN+rVV10": 0.0, "optB88-vdW": 0.05, "RPBE": -0.16, "range": "0.21 eV, of values near zero (0.09 eV without RPBE)", "signs": "differ"}, "rates": {"about": "By transition-state theory, at kT/h over the highest in free energy of the top and the two sides, with no tunnelling, diffusion or count of equivalent paths. Where two fragments meet, a constant is per site, and is to be multiplied by both coverages. The adsorbate's atoms vibrate harmonically on a rigid slab, with imaginary modes and those under 50 cm⁻¹ raised to that, which understates the entropy of what is loosely bound.", "°C": [200, 300, 400], "forward": {"rev-vdW-DF2_zero_point_change_to_the_top_eV": -0.06, "rev-vdW-DF2_prefactor_over_the_top_at_300_°C_per_s": "9.7e+12", "log10_rate_constant_per_s": {"rev-vdW-DF2": [4.8, 6.3, 7.3], "r²SCAN+rVV10": [3.1, 4.9, 6.1], "optB88-vdW": [4.5, 6.0, 7.1], "RPBE": [6.0, 7.2, 8.1], "range": [2.9, 2.3, 2.0], "range_without_RPBE": [1.7, 1.4, 1.2]}}, "backward": {"rev-vdW-DF2_zero_point_change_to_the_top_eV": -0.2, "rev-vdW-DF2_prefactor_over_the_top_at_300_°C_per_s": "4.1e+13", "log10_rate_constant_per_s": {"rev-vdW-DF2": [6.4, 7.7, 8.7], "r²SCAN+rVV10": [5.1, 6.6, 7.7], "optB88-vdW": [7.0, 8.3, 9.1], "RPBE": [6.3, 7.6, 8.6], "range": [1.9, 1.7, 1.4], "range_without_RPBE": [1.9, 1.7, 1.4]}}}, "in_rev-vdW-DF2": {"apart": {"Rh(acac)(CO)2*": "Rh to 5 Rh; C to 1 Rh (×4); O to 1 Rh", "H*": "H to 2 Rh", "Rh(CO)2*": "Rh to 5 Rh; C to 2 Rh; C to 1 Rh", "Hacac*": "C to 1 Rh (×3); O to 1 Rh"}, "along_the_path": {"before": {"eV_against_the_top_on_the_structures_mesh": -0.55, "parting_Rh1–O7_Å": 2.22, "forming_O7–H20_Å": 2.77, "bonded": "Rh to 5 Rh; C to 1 Rh (×4); O to 1 Rh; H to 3 Rh"}, "top": {"eV_against_the_top_on_the_structures_mesh": 0.0, "parting_Rh1–O7_Å": 2.54, "forming_O7–H20_Å": 1.38, "bonded": "Rh to 5 Rh; C to 1 Rh (×4); O to 1 Rh; H to 1 Rh"}, "after": {"eV_against_the_top_on_the_structures_mesh": -0.71, "parting_Rh1–O7_Å": 2.7, "forming_O7–H20_Å": 1.04, "bonded": "Rh to 5 Rh; C to 1 Rh (×4); O to 1 Rh"}}, "at_the_top": {"bonds_to_the_slab_Å": {"Rh1–Rh(s)": [2.7, 2.71, 2.73, 2.74, 2.75], "C8–Rh(s)": [2.2], "C10–Rh(s)": [2.3], "O15–Rh(s)": [2.0], "C16–Rh(s)": [1.98], "C18–Rh(s)": [1.97], "H20–Rh(s)": [1.73]}, "own_bonds_Å": {"C2–C6": 1.5, "C6–O7": 1.28, "C6–C8": 1.44, "C8–C10": 1.46, "C10–C11": 1.51, "C10–O15": 1.32, "Rh1–C16": 2.01, "C16–O17": 1.18, "Rh1–C18": 2.02, "C18–O19": 1.18}, "bader_charge_e": -0.47, "bader_charges_e": {"Rh1": 0.31, "C2": 0.01, "C6": 0.79, "O7": -1.06, "C8": -0.12, "C10": 0.63, "C11": 0.02, "O15": -1.01, "C16": 0.82, "O17": -1.07, "C18": 0.82, "O19": -1.08}, "work_function_eV": {"clean": 5.14, "with_it": 5.12}, "d_band_centre_of_the_bonded_atoms_when_clean_eV": -1.72, "largest_move_of_a_slab_atom_Å": 0.11, "wavenumbers_cm-1": "693i 34 46 58 71 74 76 85 107 113 149 153 190 193 201 204 265 282 310 336 349 360 373 378 379 390 400 475 527 574 603 729 810 827 876 903 973 984 992 1000 1149 1200 1276 1334 1337 1384 1404 1412 1415 1428 1494 1789 1808 2910 2914 2972 3009 3024 3046 3063", "structure_Å": "Rh1 0.00 0.00 0.94; C2 2.53 -1.96 3.29; H3 3.34 -2.46 3.83; H4 2.17 -2.66 2.50; H5 1.68 -1.77 3.95; C6 2.97 -0.70 2.63; O7 2.09 0.18 2.37; C8 4.36 -0.56 2.27; H9 5.00 -1.37 2.63; C10 5.09 0.68 2.03; C11 6.57 0.71 2.32; H12 6.71 1.05 3.36; H13 7.07 1.43 1.66; H14 7.03 -0.28 2.20; O15 4.49 1.86 1.98; C16 -1.30 1.35 1.67; O17 -1.28 2.01 2.65; C18 -0.88 -1.61 1.77; O19 -0.76 -2.14 2.82; H20 2.23 0.65 1.07; Rh(s) -0.24 1.39 -1.42; Rh(s) 0.30 -1.28 -1.42; Rh(s) 2.14 0.49 -0.64; Rh(s) -2.43 0.97 0.09; Rh(s) -1.89 -1.77 0.09; Rh(s) 4.59 -0.43 0.09; Rh(s) 4.03 2.24 0.06"}}, "notes": ["Whatever has over nine atoms other than H is in a wider cell than the rest. Each energy is taken against its own cell's clean slab."], "run_times": ["a search for a fragment's poses with the learned potential PET-MAD (139 atoms): 3,002 s on 16 vCPUs (Intel Xeon).", "a search for a step's saddles with the learned potential PET-MAD (140 atoms): 3,586 s on 16 vCPUs (AMD EPYC).", "rev-vdW-DF2 search for a saddle and its ends in our DFT code, with the learned potential PET-MAD choosing the steps, 2 runs (140 atoms): 3,171 to 4,302 s each on 16 vCPUs (AMD EPYC, Intel Xeon).", "rev-vdW-DF2 relaxation of a slab in our DFT code (120 atoms): 124 s on 16 vCPUs (AMD EPYC).", "rev-vdW-DF2 single point on a slab in our DFT code, with a search for lower electronic states, 3 runs (120 to 140 atoms): 351 to 1,316 s each on 16 vCPUs (Intel Xeon).", "r²SCAN+rVV10 single point on a slab in our DFT code, with a search for lower electronic states, 2 runs (120 to 140 atoms): 295 to 484 s each on 16 vCPUs (AMD EPYC).", "optB88-vdW single point on a slab in our DFT code, with a search for lower electronic states, 2 runs (120 to 140 atoms): 85 to 156 s each on 16 vCPUs (AMD EPYC).", "RPBE single point on a slab in our DFT code, with a search for lower electronic states, 2 runs (120 to 140 atoms): 83 to 174 s each on 16 vCPUs (AMD EPYC, Intel Xeon).", "searches for saddles and their ends with a learned potential, and not DFT (140 atoms): 33 s on one shared H100.", "rev-vdW-DF2 force constants of an adsorbate by finite differences in our DFT code, 4 runs (140 atoms): 1,394 to 2,232 s each on 16 vCPUs (AMD EPYC)."]}